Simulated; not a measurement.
{"formula": "As2O5", "space_group": "P4_12_12", "property": "point defect", "of": {"defect": "interstitial As"}, "method": {"name": "r²SCAN supercell at one k-point, searched from several starting structures in PBEsol, corrected for its size, and set against HSE06's band edges", "program": "VASP 6.6.1, with our DFT code for the band edges and the permittivity, and pydefect 0.10.1 for the correction"}, "notes": ["Charges from +3 to +1 were calculated, in a supercell of 84 atoms whose images lie 9.8 Å apart. There, at one mean-value k-point, away from Γ, VASP relaxed 15 defect structures with PBEsol, and then, with r²SCAN, the best at each charge that the defect held. A relaxation stops, often at its first step in the second functional, once it is predicted to gain under 4 meV more in the first or 8 meV in the second, and that gain is counted. One that runs out of steps may have up to 50 meV left. The size correction (after Kumagai and Oba) uses a static permittivity of 8.1 to 10.7 by axis.", "Only its likeliest places were calculated, so a lower one may have been missed. Only the nearest neighbours are listed, so longer bonds may be left out.", "The remaining notes are on the crystal's structure and ground state.", "A measured crystal that otherwise matches it is reported with a distortion to a lower symmetry, which the calculated one lacks.", "The gap in r²SCAN is typically 20 to 30% too narrow, by our tests."], "caution": "Some of these results are doubtful; see the notes after them.", "structure": {"cell": {"a": 8.609, "c": 4.634}, "sites": [["As", "4a", 0.0978, 0.0978, 0], ["As", "4a", 0.7159, 0.7159, 0], ["O", "4a", 0.4444, 0.4444, 0], ["O", "8b", 0.0244, 0.7552, 0.6742], ["O", "8b", 0.1554, 0.264, 0.7692]], "relaxed_in": "r²SCAN", "starting_structure": "a measured one from the Crystallography Open Database"}, "values": {"stable_charges": null, "transition_levels": null, "formation_energy_with_fermi_level_at_valence_band_top_eV": null, "formation_energy_with_fermi_level_in_mid_gap_eV": null}, "ground_state": {"method": "r²SCAN", "program": "our DFT code", "energy_above_hull_meV_per_atom": 0, "magnetic_order": "none"}, "notes_on_the_results": {"notes": ["The band edges are HSE06's, by our DFT code, 3.7 eV apart. Aligned by the mean electrostatic potential, HSE06's valence-band top lies 0.91 eV below r²SCAN's, and its conduction-band bottom 0.38 eV above r²SCAN's, whose gap is 2.39 eV with the supercell's settings. Unless it is said below, a deep level stays put while those edges move, so its depth changes by that edge's shift.", "The defect's levels aren't settled, since at a charge of +2 the whole cell rearranged. Started from the same rearrangement, the perfect supercell gains nothing that matters in PBEsol, so the rearrangement is the defect's own, and reaches too far for this cell.", "The study goes on without counting those runs of the defect, so none of the numbers below is settled. As the Fermi level rises through the gap, the defect's charge goes from +3 to +2, then +1, then 0. (+3/+2) lies 1.97 eV above the valence-band top and 1.71 eV below the conduction-band bottom: its electron traps itself on and around one As (one with 6 O neighbours). That comes from the closed shell's own orbital, counted from the band edge, which avoids the self-interaction that spreads such a carrier. This level moves with that edge, so HSE06's shift is no part of its depth. In our tests an electron that spreads this far over its neighbours came out up to 1 eV deeper than in HSE06, where that charge often wasn't stable. (+2/+1) isn't settled: it comes out 2.56 eV above the valence-band top and 1.13 eV below the conduction-band bottom, but would move towards the trapped electron's level by as much as that one is too deep. The crossing (+3/+1) doesn't depend on that, and lies 2.27 eV above the valence-band top. (+1/0) is shallow: no deeper state of its electron was found, and a hydrogen-like model with a calculated band mass of 0.39 free-electron masses binds it by roughly 0.068 eV.", "At a charge of +3, it has 4 O at 1.87 to 2.12 Å. At a charge of +1, it has 3 O at 1.82 to 1.86 Å, and one As atom has moved 0.8 Å away from it. At a charge of +2 the defect has the trapped electron. 32% of its orbital is on one As, with 44% in all on five O nearby. The As's 6 bonds to O, of 1.71 to 2.22 Å, lengthen by between 0.00 and 0.31 Å. Another bond of 2.12 Å, between one As and one O, shortens by 0.18 Å.", "Formation energy, not settled: 1.88 eV with the Fermi level in mid-gap (−3.65 eV at the valence-band top and 4.50 eV at the conduction-band bottom), with a chemical potential, counted from the element at 0 K, of −1.65 eV for As, in equilibrium with solid AsO₂ from the Materials Project. By these energies the crystal can't form from O₂ at 1000 K and 1 bar (−1.10 eV for O), so the growth that needs the least of that gas is taken, whether or not it is the best. Where the energy is below zero, the defect would form until it had moved the Fermi level.", "At a charge of +2 the defect can capture a hole from the valence-band top, which frees 1.97 eV. Its luminescence isn't settled, since its levels aren't, so these numbers are only for information. The atoms then move, by 3.4 amu^½ Å in mass-weighted distance, and give 1.38 eV to phonons, so the emission peaks at 0.59 eV. Of that relaxation, 0.39 eV is the correction for the cell's size, mostly for the ions' polarisation beyond it. The motion and its forces are only those within the cell. By the forces that set off that motion, the phonons' mean energy is 71 meV, and so the Huang–Rhys factor is 19. That makes the band 0.74 eV wide at half its height in the cold, and 0.79 eV at 300 K. The two states' parabolas cross 0.06 eV up, which is the classical barrier to capture without light. Any error in HSE06's gap passes into these energies.", "At a charge of +3, +2 and +1 at least one starting structure didn't settle, or rearranged the whole cell, and is left out. No run was made at a charge of 0, so a deeper state there isn't ruled out. No run was made at a negative charge, since the search stops where PBEsol shows no level of the defect's own for more electrons, so such a state isn't ruled out. The search stops at a charge of +3, though the defect has more electrons to lose. So a level may be missing, and the formation energy too high where the Fermi level is low.", "These further numbers aren't settled. Another state at a charge of +2 isn't counted, since the whole cell rearranged. If it is counted, then by r²SCAN's own states, at +3, +2 and +1, without the trapped one, the uncounted state at a charge of +2 misses being stable by 0.28 eV."], "on_the_method": {"known_error": "This sort of defect wasn't checked systematically, but donors' levels deeper than 0.1 eV were 0.4 eV from measured ones on average, and anion vacancies' 0.6 eV; formation energies were 0.5 eV off for Schottky and Frenkel pairs, nearly all in halides, and a like calculation of neutral oxygen vacancies was 0.8 eV off."}}, "run_times": {"this_property": ["Our DFT code, r²SCAN single point (28 atoms, 24 k-points): 13 s on 4 vCPUs (AMD EPYC).", "Our DFT code, HSE06 single point (28 atoms, 45 k-points): 75 s on 16 vCPUs (AMD EPYC).", "Our DFT code, r²SCAN single point with band energies (28 atoms, 64 k-points, bands at 4 k-points): 26 s on 4 vCPUs (AMD EPYC).", "Our DFT code, r²SCAN DFPT Γ-point phonons, permittivity and Born charges with their ground state (28 atoms, 54 k-points, further k-points of its own for the field's response): 1.9 min on 16 vCPUs (AMD EPYC).", "pydefect, finite-size charge corrections, 28 runs: 2 to 6 s each on 4 vCPUs, summing to 79 s.", "Its runs, timed or not, include those on the perfect crystal, and any on an element, but not those behind its hull of competing phases."]}}